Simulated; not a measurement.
{"formula": "K4SnO4", "space_group": "P-1", "property": "point defect", "of": {"defect": "F on O's site", "site": ["O", "2i", 0.0327, 0.7964, 0.8787]}, "method": {"name": "r²SCAN supercell at one k-point, searched from several starting structures in PBEsol, corrected for its size, and set against HSE06's band edges", "program": "VASP 6.6.1, with our DFT code for the band edges and the permittivity, and pydefect 0.10.1 for the correction"}, "notes": ["The remaining notes are on the crystal's structure and ground state.", "The gap in r²SCAN is typically 20 to 30% too narrow, by our tests."], "structure": {"cell": {"a": 6.502, "b": 6.516, "c": 9.736, "alpha": 71.77, "beta": 79.76, "gamma": 67.15}, "sites": [["K", "2i", 0.2224, 0.4604, 0.1157], ["K", "2i", 0.2417, 0.2622, 0.5258], ["K", "2i", 0.2573, 0.9129, 0.3314], ["K", "2i", 0.2746, 0.0112, 0.9409], ["Sn", "2i", 0.2785, 0.6549, 0.7467], ["O", "2i", 0.0327, 0.7964, 0.8787], ["O", "2i", 0.1324, 0.66, 0.585], ["O", "2i", 0.4641, 0.3419, 0.8544], ["O", "2i", 0.4679, 0.8468, 0.6921]], "relaxed_in": "r²SCAN", "starting_structure": "a measured one from the Crystallography Open Database"}, "values": {"host_band_gap_eV": 4.01, "stable_charges": [1, -1], "further_charges_may_be_stable": true, "transition_levels": [{"charges": "+1/-1", "above_valence_band_eV": 3.16, "below_conduction_band_eV": 0.85}], "formation_energy_with_fermi_level_at_valence_band_top_eV": {"+1": -1.57, "0": 1.62, "-1": 4.75}, "formation_energy_with_fermi_level_in_mid_gap_eV": 0.43, "growth_for_these_energies": {"favours_the_defect": "most", "chemical_potentials_from_elements_at_0_K_eV": {"F": -5.11, "O": -2.9}, "in_equilibrium_with": ["solid KF from the Materials Project", "solid K₂SnO₂ (structure by analogy)"]}, "capture_of_a_carrier": {"charge_before": -1, "captures": "hole", "zero_phonon_line_eV": 3.13, "relaxation_energy_eV": 1.19, "mean_phonon_energy_meV": null, "huang_rhys_factor": null, "classical_barrier_to_nonradiative_capture_eV": null, "emission_peak_if_radiative_eV": 1.94, "emission_width_at_300_K_eV": 0.63}}, "ground_state": {"method": "r²SCAN", "program": "our DFT code", "energy_above_hull_meV_per_atom": 0, "magnetic_order": "none"}, "notes_on_the_results": {"notes": ["Charges from +1 to −1 were calculated, in a supercell of 54 atoms whose images lie 10.7 Å apart. There, at one mean-value k-point, away from Γ, VASP relaxed 13 defect structures with PBEsol, and then, with r²SCAN, the best at each charge that the defect held. A relaxation stops, often at its first step in the second functional, once it is predicted to gain under 4 meV more in the first or 8 meV in the second, and that gain is counted. One that runs out of steps may have up to 50 meV left. The size correction (after Kumagai and Oba) uses a static permittivity of 6.7 to 8.1 by axis. Of three sites it is on the one that is lowest at a charge of +1, by 0.08 and 0.13 eV in PBEsol. Its other charges were started only there, and on another site its levels may differ. Of the four sites that O has, only three were calculated.", "Aligned by the mean electrostatic potential, HSE06's valence-band top lies 0.77 eV below r²SCAN's, and its conduction-band bottom 0.29 eV above r²SCAN's, whose gap is 2.96 eV with the supercell's settings. These values leave out spin–orbit coupling, which hardly changes the ground state's gap. Unless it is said below, a deep level stays put while those edges move, so its depth changes by that edge's shift.", "The level (+1/−1) takes more than one electron at once, but there the charge 0 lies 0.03 eV higher, so near that a negative U isn't shown.", "At a charge of +1, it has 1 Sn at 2.11 Å and 5 K at 2.73 to 2.89 Å, where O had 1 Sn at 1.98 Å and 5 K at 2.61 to 2.76 Å. At a charge of −1, it has 5 K at 2.46 to 2.89 Å, where O had 1 Sn at 1.98 Å and 5 K at 2.61 to 2.76 Å (of which 2 K are now 4.99 Å away and 1 Sn is now 3.49 Å away), and lies 2.6 Å off the site.", "At a charge of −1 the defect can capture a hole from the valence-band top, which frees 3.13 eV. The atoms then rearrange, by 14.8 amu^½ Å in mass-weighted distance, and give 1.19 eV to phonons, so the emission peaks at 1.94 eV. Of that relaxation, 0.43 eV is the correction for the cell's size, mostly for the ions' polarisation beyond it. The motion and its forces are only those within the cell. An atom moves by 1.5 Å or more, so that distance is too long if a like site lies nearer. By the forces that set off that motion, the phonons' mean energy is 37 meV, and so the Huang–Rhys factor is 32. That makes the band 0.49 eV wide at half its height in the cold, and 0.63 eV at 300 K. The two states' parabolas cross 0.80 eV up, which is the classical barrier to capture without light. Any error in HSE06's gap passes into these energies. This capture is at the level (0/−1), 3.13 eV above the valence-band top and 0.88 eV below the conduction-band bottom. That isn't among the levels above, since the state at a charge of 0 misses being stable by 0.03 eV where it comes nearest. In that state, with one unpaired electron and 79% of the atoms' spin on three O and one Sn, it has 1 Sn at 2.32 Å and 5 K at 2.68 to 2.79 Å, where O had 1 Sn at 1.98 Å and 5 K at 2.61 to 2.76 Å. One pair of parabolas doesn't describe so long a move, so the phonons' energy, the Huang–Rhys factor and the barrier can't be trusted. The hole is taken from its band's edge, though by this method it first traps itself in this crystal, by 0.78 eV, which would lower the zero-phonon line by as much. In our tests in GaN, this method's emission peaks were 0.15 to 0.9 eV too low.", "F₂ and O₂ are taken as no richer than at 1000 K and 1 bar, and all else is at 0 K. With the Fermi level less than 1.57 eV above the valence-band top its energy is below zero, so it would form until it had pushed the Fermi level back.", "At a charge of −1 it has moved so far that it is really an interstitial beside a vacancy. Only the nearest neighbours are listed, so longer bonds may be left out. HSE06 often makes so wide a gap too narrow, by a few tenths of an eV or, in the widest, by over 2 eV, so levels may lie further from one edge or both than is given, and one just inside the true gap may be missed. The edges' error also passes into the formation energies of charged states, and of those with a shallow or localised carrier."], "on_the_method": {"known_error": "Twenty donors' levels were 0.15 eV from measured ones on average, but the seven deeper than 0.1 eV were 0.4 off and the worst 1.4; formation energies were 0.5 eV off for Schottky and Frenkel pairs, nearly all in halides, and a like calculation of neutral oxygen vacancies was 0.8 eV off."}}, "run_times": {"this_property": ["Our DFT code, r²SCAN single point (18 atoms, 32 k-points): 11 s on 4 vCPUs (AMD EPYC 9R14).", "Our DFT code, HSE06 single point with band energies (18 atoms, 32 k-points, bands at 1 k-point): 6.8 min on 16 vCPUs (AMD EPYC).", "Our DFT code, r²SCAN single point with band energies (18 atoms, 60 k-points, bands at 4 k-points): 9 s on 16 vCPUs (AMD EPYC).", "Our DFT code, r²SCAN DFPT Γ-point phonons, permittivity and Born charges with their ground state (18 atoms, 32 k-points, further k-points of its own for the field's response): 52 s on 16 vCPUs (AMD EPYC).", "pydefect, finite-size charge corrections, 13 runs: 2 to 3 s each on 4 vCPUs (Intel Xeon), summing to 27 s.", "Its runs, timed or not, include those on the perfect crystal, and any on an element, but not those behind its hull of competing phases."]}}